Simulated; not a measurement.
{"formula": "MgRhIn3", "space_group": "Cmcm", "property": "relaxed structure and formation energy", "method": {"name": "r²SCAN", "program": "dft", "known_error": "On alloys and other crystals with few anions or none in our tests, it missed measured formation enthalpies by 0.05 eV per atom and volumes by 1.5% on average. Its competing phases and elements may have used any of our builds. Put on one zero, their energies agreed within 0.13 meV per atom in nine of ten, but about one magnetic run in fifty ended in another state."}, "notes": ["The hull is built from a list of measured and predicted phases of these elements, in the same method. Most of those were relaxed by a learned potential and then loosely by DFT, which in a few left the potential's cell as it was.", "In our tests the cohesive energies of 22 transition metals missed by 0.4 eV per atom on average, and a compound carries its elements' errors in proportion.", "The states at the Fermi level are averaged over about 0.1 eV.", "A label such as In1 counts that element's sites, in the structure's order.", "The formation energy is relative to hcp Mg, fcc Rh and tetragonal In.", "Our list of phases has no other structure of this formula, so none was compared."], "structure": {"cell": {"a": 4.228, "b": 9.067, "c": 11.01}, "sites": [["Mg", "4a", 0, 0, 0], ["Rh", "4c", 0, 0.0685, 0.25], ["In", "4c", 0, 0.3769, 0.25], ["In", "8f", 0, 0.3111, 0.609]], "relaxed_in": "r²SCAN", "before_relaxation": {"source": "a calculated one from the Alexandria database", "space_group": "Cmcm", "cell": {"a": 4.25, "b": 9.258, "c": 10.994}, "sites": [["Mg", "4a", 0, 0, 0], ["Rh", "4c", 0, 0.0742, 0.25], ["In", "4c", 0, 0.3816, 0.25], ["In", "8f", 0, 0.3071, 0.6065]]}}, "values": {"formation_energy_eV_per_atom": -0.236, "energy_above_hull_meV_per_atom": 126, "cohesive_energy_eV_per_atom": 3.11, "band_gap_eV": 0.0, "states_at_fermi_level_per_eV_per_atom": 0.37, "unenhanced_sommerfeld_coefficient_mJ_per_K2_per_mol_of_atoms": 0.86, "density_g_per_cm3": 7.42, "volume_Å3_per_atom": 21.1, "magnetic_order": "none", "dimensions_of_bonding": 3, "is_polar": false, "nearest_neighbours_Å": {"Rh–In": 2.74, "Mg–Rh": 2.82}, "neighbours": {"Mg": "2 Rh at 2.82 Å and 6 In (4 at 2.97 and 2 at 3.07 Å)", "Rh": "7 In (2 at 2.74, 1 at 2.80 and 4 at 2.84 Å) and 2 Mg at 2.82 Å", "In1": "3 Rh (2 at 2.74 and 1 at 2.80 Å) and 6 In (4 at 3.13 and 2 at 3.23 Å)", "In2": "2 Rh at 2.84 Å, 3 Mg (2 at 2.97 and 1 at 3.07 Å) and 6 In at 3.10 to 3.39 Å"}, "lowest_mixture_of_other_formulas": [{"formula": "Mg3Rh2In7", "space_group": "C2/c", "share_of_atoms": 0.686, "formation_energy_eV_per_atom": -0.333, "structure_is_by_analogy": true}, {"formula": "RhIn3", "space_group": "P4_2/mnm", "share_of_atoms": 0.229, "formation_energy_eV_per_atom": -0.392, "structure_is_from": "the Materials Project"}, {"formula": "MgRhIn", "space_group": "P4_2/mmc", "share_of_atoms": 0.086, "formation_energy_eV_per_atom": -0.513, "structure_is_from": "Alexandria"}], "energy_above_that_mixture_meV_per_atom": 126}, "notes_on_the_results": {"notes": ["DFT reaches this structure both by itself and after a learned potential has taken the relaxation's first steps. No distortion of lower symmetry was looked for, except any that an order of spins or orbitals brings, so the crystal may be unstable against one.", "No lower state came from starting with parallel or opposed spins."]}, "run_times": {"relaxation_and_ground_state": ["The learned potential PET-MAD, first guess at the structure, which DFT may not use (10 atoms): 11 s on 4 vCPUs (Intel Xeon).", "r²SCAN single point, 8 runs (10 atoms): from 13 s (180 k-points, light settings) to 41 s (180 k-points, spin-polarised, light settings) on 4 vCPUs (Intel Xeon), summing to 3.3 min.", "r²SCAN single point, 4 runs (20 atoms, spin-polarised, light settings): from 11 s to 21 s (both of those: 96 k-points) on 16 vCPUs, summing to 65 s.", "r²SCAN relaxation, 2 runs (10 atoms, 192 k-points): 10 s (2 steps) and 33 s (12 steps) on 16 vCPUs (Intel Xeon).", "r²SCAN relaxation (10 atoms, 80 k-points, 4 steps): 18 s on 4 vCPUs (Intel Xeon).", "r²SCAN single point with band energies (10 atoms, 240 k-points, bands at 208 k-points): 21 s on 16 vCPUs (Intel Xeon).", "Together these used 50 vCPU-minutes."]}}